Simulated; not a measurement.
{"formula": "Sr8Sb4OF2", "space_group": "I4/mmm", "property": "relaxed structure and formation energy", "method": {"name": "r²SCAN+rVV10", "program": "dft", "known_error": "On compounds with a large volume per atom in our tests, it missed measured formation enthalpies by 0.06 eV per atom and volumes by 1.7% on average. Its competing phases and elements may have used any of our builds. Put on one zero, their energies agreed within 0.13 meV per atom in nine of ten, but about one magnetic run in fifty ended in another state."}, "notes": ["A learned potential took the relaxation's first steps, and DFT finished it. No distortion of lower symmetry was looked for, except any that an order of spins or orbitals brings, so the crystal may be unstable against one.", "The values with spin–orbit coupling rest on a further run, with no atom moved. All the others leave it out.", "The hull is built from a list of measured and predicted phases of these elements, in the same method. Most of those were relaxed by a learned potential and then loosely by DFT, which in a few left the potential's cell as it was.", "A label such as Sr1 counts that element's sites, in the structure's order.", "Our list of phases has no other structure of this formula, so none was compared.", "The gap in r²SCAN+rVV10 is typically 20 to 30% too narrow, by our tests.", "With spin–orbit coupling a gap in r²SCAN+rVV10 is usually too narrow, so it needn't be nearer the real one than the gap without."], "values": {"formation_energy_eV_per_atom": -2.131, "energy_above_hull_meV_per_atom": 17, "cohesive_energy_eV_per_atom": 4.22, "band_gap_eV": 1.31, "gap_is_direct": true, "least_direct_gap_eV": 1.31, "density_g_per_cm3": 4.79, "volume_Å3_per_atom": 28.7, "magnetic_order": "none", "formation_energy_with_spin_orbit_eV_per_atom": -2.131, "band_gap_with_spin_orbit_eV": 1.14, "least_direct_gap_with_spin_orbit_eV": 1.14, "dimensions_of_bonding": 3, "is_polar": false, "nearest_neighbours_Å": {"Sr–O": 2.45, "Sr–F": 2.47, "Sr–Sb": 3.31, "Sb–F": 3.34}, "neighbours": {"Sr1": "2 O at 2.45 Å (180° apart) and 4 Sb at 3.42 Å", "Sr2": "4 F at 2.57 Å, 4 Sr at 3.47 Å and 4 Sb at 3.55 Å", "Sr3": "1 O at 2.96 Å and 5 Sb (1 at 3.40 and 4 at 3.52 Å)", "Sr4": "1 F at 2.47 Å and 5 Sb (1 at 3.31 and 4 at 3.54 Å)", "Sb1": "1 F at 3.34 Å and 9 Sr (1 at 3.40, 4 at 3.54 and 4 at 3.55 Å) [4 more F at 3.91 Å]", "Sb2": "9 Sr (1 at 3.31, 4 at 3.42 and 4 at 3.52 Å)", "O": "6 Sr (4 at 2.45 and 2 at 2.96 Å) [OSr₆ octahedron, uneven bonds]", "F": "5 Sr (1 at 2.47 and 4 at 2.57 Å) and 1 Sb at 3.34 Å [FSr₅ square pyramid]"}, "lowest_mixture_of_other_formulas": [{"formula": "Sr4Sb2O", "space_group": "I4/mmm", "share_of_atoms": 0.467, "formation_energy_eV_per_atom": -1.845, "structure_is_from": "the Materials Project"}, {"formula": "Sr5Sb3F", "space_group": "I4/mcm", "share_of_atoms": 0.4, "formation_energy_eV_per_atom": -1.79, "structure_is_by_analogy": true}, {"formula": "SrF2", "space_group": "Fm-3m", "share_of_atoms": 0.133, "formation_energy_eV_per_atom": -4.284, "structure_is_from": "the Materials Project"}], "energy_above_that_mixture_meV_per_atom": 17}, "structure": {"cell": {"a": 4.909, "c": 35.729}, "sites": [["Sr", "4c", 0, 0.5, 0], ["Sr", "4d", 0, 0.5, 0.25], ["Sr", "4e", 0, 0, 0.0828], ["Sr", "4e", 0, 0, 0.3407], ["Sb", "4e", 0, 0, 0.1781], ["Sb", "4e", 0, 0, 0.4333], ["O", "2a", 0, 0, 0], ["F", "4e", 0, 0, 0.2715]], "relaxed_in": "r²SCAN+rVV10", "before_relaxation": {"source": "a calculated one, made by putting other elements into a structure from the Materials Project or the Crystallography Open Database and relaxing it with the learned potential PET-OMat", "space_group": "I4/mmm", "cell": {"a": 4.971, "c": 36.007}, "sites": [["Sr", "4c", 0, 0.5, 0], ["Sr", "4d", 0, 0.5, 0.25], ["Sr", "4e", 0, 0, 0.0829], ["Sr", "4e", 0, 0, 0.3412], ["Sb", "4e", 0, 0, 0.1777], ["Sb", "4e", 0, 0, 0.4334], ["O", "2a", 0, 0, 0], ["F", "4e", 0, 0, 0.2715]]}}, "notes_on_the_results": {"notes": ["Through its 0 to 2 O and 0 to 4 F, each Sr shares edges with 0 to 4 Sr, and corners with 4 to 10 Sr (Sr–O/F–Sr 90 to 180°). That count leaves out Sb.", "The formation energy is relative to fcc Sr (ferromagnetic in r²SCAN+rVV10, unlike the real metal; the moments lower that metal by about 8 meV per Sr atom), rhombohedral Sb, O₂ molecules and F₂ molecules.", "No moments survive from a start with parallel spins.", "The band gap is direct, at the zone-boundary point k = (0, 0, 1). Here k is in the reciprocal axes of the conventional cell."]}, "run_times": {"relaxation_and_ground_state": ["r²SCAN+rVV10 single point, 3 runs (15 atoms): from 15 s (25 k-points) to 30 s (128 k-points) on 4 vCPUs (AMD EPYC), summing to 68 s.", "r²SCAN+rVV10 relaxation (15 atoms, 25 k-points, 5 steps): 27 s on 4 vCPUs (AMD EPYC).", "r²SCAN+rVV10 single point with band energies (15 atoms, 25 k-points, bands at 31 k-points): 11 s on 16 vCPUs (AMD EPYC).", "r²SCAN+rVV10 single point with band energies (15 atoms, 25 k-points, bands at 3 k-points): 12 s on 4 vCPUs (AMD EPYC).", "r²SCAN+rVV10+SOC single point with band energies, 2 runs (15 atoms, 25 k-points): 14 s (bands at 7 k-points) and 18 s (with a search for the band edges over many further k-points) on 16 vCPUs (AMD EPYC).", "Together these used 19 vCPU-minutes."]}}